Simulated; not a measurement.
{"material": "NbO on AlN(10-10)", "family": "contacts to nitride semiconductors", "design": {"semiconductor": "AlN", "face": "(10-10)", "contact": "NbO"}, "name": "NbO on AlN(10-10)", "semiconductor": "AlN", "semiconductor_face": "(10-10)", "contact": "NbO", "contact_structure": "relaxed from COD 1010410", "contact_space_group": "Pm-3m", "spin": "none, so any magnetic order is left out", "terminating_element": null, "segregated_element": null, "method": "Periodic cells of alternating semiconductor and contact, each with two interfaces and its own orientation of the contact, which takes the strain. The learned potential PET-MAD chose each cell's endings and arrangement. Our DFT code then relaxed all but the semiconductor's middle in r²SCAN (PAW, 480 eV). A barrier joins r²SCAN's Fermi level to the bulk's HSE06 band edges through the electrostatic potential in that middle, with spin–orbit coupling in the valence edge. It and the interface energy are means of the cell's two interfaces. The interface energy is against the bulk semiconductor and the strained contact, whose strain energy is the learned potential's, at the chemical potentials given, which are in the middle of any range that is left free, and against the pure element for any added atoms. That with no reservoir has each cell at the potentials that favour it least, of those that the two crystals allow. A relaxation has settled once its forces are under 0.12 eV/Å and the next step promises under 0.03 eV, or once they are under 0.35 eV/Å and two steps have gained under 0.03 eV.", "check_against_measurements": {"summary": "This method failed its comparison with measurements on such contacts. Against published electron barriers of 13 contacts on GaN and AlN, it was 1.16 eV off (root mean square), though studies of n-type and p-type layers differ by more than that among themselves. Within one study, the difference between two contacts was 1.00 eV off, which is worse than the 0.42 eV of predicting none. AlGaN₂, BN, most compounds and interface energies are unchecked. That comparison came before the search was made to favour stoichiometric faces, and a rerun of most of its cases was still worse than predicting none. The calculated gaps of GaN and AlN are 3.15 and 5.61 eV, against a measured 3.43 (Liu et al., MRS Proceedings) and 6.02 (Physical Review B 82, 075208, 2010). So these values are this method's, and aren't known to be a real contact's.", "properties": {}}, "notes": ["every interface is clean and at 0 K; the search lets the outer 3 to 4 Å of each crystal mix, which for a reactive metal can take up most or all of the contact, as that may be only 11 Å thick", "the search is short and can miss the lowest arrangement, and the barriers have no image lowering or band bending", "the k-mesh is shifted to leave out the zone's centre, so states at a band's very edge aren't sampled; a negative barrier means that the Fermi level lies in the band, and its size is rough", "VASP supplied the band edges' small steps from the k-mesh to the true extrema, and the spin–orbit shift", "in choosing the cells, any more or less N than a stoichiometric face has was priced at whichever end of the semiconductor's range of chemical potentials favours it least"], "caution": "Some of these results are doubtful; see the notes after them.", "electron_barrier_eV": 2.48, "hole_barrier_eV": 3.13, "hse06_band_gap_eV": 5.61, "interface_energy_J_per_m2": -1.58, "interface_energy_with_no_reservoir_J_per_m2": 1.3, "values_are": "means over the cells", "cells_without_a_result": 0, "barrier_standard_error_eV": 0.27, "barrier_standard_error_is": "from the 0.27 eV by which such a contact's cells usually scatter", "chemical_potentials_against_the_elements_eV": {"Al": -1.63, "N": -1.63, "Nb": -2.22, "O": -2.22}, "cells": [{"contact_face": "(111)", "contact_strains_percent": [4.2, -3.7], "area_angstrom2": 30.9, "formula": "Al34N34Nb14O19", "electron_barrier_eV": 2.48, "hole_barrier_eV": 3.13, "interface_energy_J_per_m2": -1.58, "rough_electron_barriers_at_the_semiconductors_upper_and_lower_faces_from_the_field_in_its_middle_eV": [2.64, 2.32], "k_mesh": [6, 6, 1], "largest_force_eV_per_angstrom": 0.122, "relaxation_settled": true, "thickest_mixed_layer_angstrom": 2.4, "contact_atoms": 33, "contact_atoms_over_3.6_angstrom_from_the_semiconductors": 15, "structure_from_the_learned_potential": {"lattice_angstrom": [[3.106, 4.974, 0.0], [-3.106, 4.974, 0.0], [-0.303, 2.658, 35.799]], "species": ["O", "O", "O", "O", "Nb", "Nb", "O", "O", "N", "N", "Al", "Al", "Al", "Al", "N", "N", "N", "N", "Al", "Al", "Al", "N", "Al", "N", "Al", "N", "Al", "N", "Al", "N", "Al", "N", "Al", "N", "Al", "N", "Al", "N", "Al", "N", "Al", "N", "Al", "N", "Al", "N", "Al", "N", "Al", "N", "Al", "N", "Al", "N", "Al", "N", "Al", "N", "Al", "N", "Al", "Al", "N", "N", "N", "N", "Al", "Al", "Al", "Al", "N", "N", "O", "Al", "N", "Al", "O", "O", "O", "N", "Nb", "Nb", "Nb", "O", "O", "O", "Nb", "Nb", "Nb", "O", "O", "O", "Nb", "Nb", "Nb", "O", "O", "O", "Nb", "Nb", "Nb"], "cartesian_positions_angstrom": [[0.019, 6.314, -13.139], [1.637, 3.978, -13.093], [-1.614, 3.998, -13.066], [0.035, 1.353, -13.116], [0.196, 4.898, -11.789], [2.963, 4.941, -11.662], [0.022, 3.046, -10.93], [-0.016, 8.03, -10.897], [-1.544, 5.511, -10.427], [1.531, 5.639, -10.323], [-1.547, 7.349, -10.226], [-1.551, 2.52, -10.212], [-1.55, 4.981, -8.565], [1.545, 4.972, -8.52], [1.551, 3.068, -8.51], [-1.549, 3.093, -8.481], [0.001, 0.594, -7.659], [-0.006, 5.57, -7.649], [0.0, 7.467, -7.593], [0.001, 2.49, -7.592], [-0.002, 4.987, -5.823], [0.001, 3.088, -5.83], [0.002, 0.014, -5.826], [-0.001, 8.063, -5.831], [-1.553, 2.501, -4.931], [1.553, 5.576, -4.931], [1.553, 2.501, -4.931], [-1.553, 5.576, -4.931], [1.553, 4.988, -3.138], [1.553, 3.089, -3.138], [-1.553, 4.988, -3.138], [-1.553, 3.089, -3.138], [0.0, 2.501, -2.242], [0.0, 0.602, -2.242], [0.0, 7.475, -2.242], [0.0, 5.576, -2.242], [0.0, 0.014, -0.448], [0.0, 8.062, -0.448], [0.0, 4.988, -0.448], [0.0, 3.089, -0.448], [1.553, 2.501, 0.448], [-1.553, 5.576, 0.448], [-1.553, 2.501, 0.448], [1.553, 5.576, 0.448], [-1.553, 4.988, 2.242], [-1.553, 3.089, 2.242], [1.553, 4.988, 2.242], [1.553, 3.089, 2.242], [0.0, 7.475, 3.138], [0.0, 5.576, 3.138], [0.0, 2.501, 3.138], [0.0, 0.602, 3.138], [0.0, 4.988, 4.931], [0.0, 3.089, 4.931], [0.0, 0.014, 4.931], [0.0, 8.062, 4.931], [-1.554, 2.5, 5.826], [1.553, 5.577, 5.832], [1.554, 2.502, 5.824], [-1.553, 5.576, 5.825], [-1.55, 4.98, 7.602], [1.556, 4.995, 7.617], [1.553, 3.095, 7.631], [-1.555, 3.079, 7.642], [-0.012, 5.577, 8.503], [0.019, 0.593, 8.511], [0.009, 2.491, 8.515], [-0.013, 7.475, 8.526], [-0.008, 4.978, 10.275], [-3.077, 4.994, 10.3], [0.01, 3.087, 10.334], [-0.028, 8.078, 10.369], [1.556, 5.676, 10.853], [1.538, 7.453, 11.17], [-1.525, 5.565, 11.209], [-1.565, 7.467, 11.253], [-1.484, 3.163, 12.837], [1.33, 3.126, 12.958], [0.206, 5.871, 13.153], [-0.154, 0.689, 13.255], [-1.466, 5.049, 13.356], [1.457, 4.737, 14.184], [-0.177, 2.436, 14.281], [-1.695, 6.406, 15.325], [1.376, 6.462, 15.428], [-0.257, 8.9, 15.526], [-0.226, 5.591, 16.493], [-1.766, 3.213, 16.545], [1.222, 3.162, 16.543], [-0.265, 2.34, 17.837], [-1.786, 4.852, 17.807], [1.278, 4.81, 17.834], [-0.245, 9.081, 19.117], [-1.872, 6.458, 19.094], [1.356, 6.47, 19.069], [-0.264, 5.711, 20.294], [1.286, 3.245, 20.217], [-1.81, 3.246, 20.238], [-0.254, 2.303, 21.325], [1.432, 4.951, 21.452], [-1.953, 4.991, 21.483]]}, "structure_relaxed_in_r2scan": {"lattice_angstrom": [[3.106, 4.974, 0.0], [-3.106, 4.974, 0.0], [-0.332, 2.606, 35.811]], "species": ["O", "O", "O", "O", "Nb", "Nb", "O", "O", "N", "N", "Al", "Al", "Al", "Al", "N", "N", "N", "N", "Al", "Al", "Al", "N", "Al", "N", "Al", "N", "Al", "N", "Al", "N", "Al", "N", "Al", "N", "Al", "N", "Al", "N", "Al", "N", "Al", "N", "Al", "N", "Al", "N", "Al", "N", "Al", "N", "Al", "N", "Al", "N", "Al", "N", "Al", "N", "Al", "N", "Al", "Al", "N", "N", "N", "N", "Al", "Al", "Al", "Al", "N", "N", "O", "Al", "N", "Al", "O", "O", "O", "N", "Nb", "Nb", "Nb", "O", "O", "O", "Nb", "Nb", "Nb", "O", "O", "O", "Nb", "Nb", "Nb", "O", "O", "O", "Nb", "Nb", "Nb"], "cartesian_positions_angstrom": [[0.017, 6.369, -13.155], [1.594, 3.967, -13.121], [-1.601, 4.013, -13.08], [0.057, 1.389, -13.152], [0.215, 4.915, -11.801], [2.956, 4.958, -11.684], [0.024, 3.064, -10.919], [-0.018, 8.056, -10.89], [-1.544, 5.532, -10.428], [1.529, 5.648, -10.318], [-1.55, 7.373, -10.241], [-1.549, 2.541, -10.225], [-1.548, 5.0, -8.586], [1.546, 4.99, -8.536], [1.552, 3.085, -8.494], [-1.55, 3.11, -8.471], [0.003, 0.606, -7.647], [-0.004, 5.583, -7.638], [0.001, 7.482, -7.602], [0.001, 2.505, -7.602], [-0.003, 4.991, -5.838], [0.001, 3.091, -5.817], [0.002, 0.018, -5.841], [-0.001, 8.067, -5.818], [-1.553, 2.501, -4.931], [1.553, 5.576, -4.931], [1.553, 2.501, -4.931], [-1.553, 5.576, -4.931], [1.553, 4.988, -3.138], [1.553, 3.089, -3.138], [-1.553, 4.988, -3.138], [-1.553, 3.089, -3.138], [0.0, 2.501, -2.242], [0.0, 0.602, -2.242], [0.0, 7.475, -2.242], [0.0, 5.576, -2.242], [0.0, 0.014, -0.448], [0.0, 8.062, -0.448], [0.0, 4.988, -0.448], [0.0, 3.089, -0.448], [1.553, 2.501, 0.448], [-1.553, 5.576, 0.448], [-1.553, 2.501, 0.448], [1.553, 5.576, 0.448], [-1.553, 4.988, 2.242], [-1.553, 3.089, 2.242], [1.553, 4.988, 2.242], [1.553, 3.089, 2.242], [0.0, 7.475, 3.138], [0.0, 5.576, 3.138], [0.0, 2.501, 3.138], [0.0, 0.602, 3.138], [0.0, 4.988, 4.931], [0.0, 3.089, 4.931], [0.0, 0.014, 4.931], [0.0, 8.062, 4.931], [-1.554, 2.499, 5.834], [1.554, 5.575, 5.825], [1.554, 2.502, 5.833], [-1.553, 5.576, 5.817], [-1.552, 4.981, 7.605], [1.557, 4.996, 7.623], [1.552, 3.095, 7.628], [-1.555, 3.079, 7.637], [-0.014, 5.578, 8.488], [0.02, 0.594, 8.502], [0.007, 2.492, 8.529], [-0.012, 7.478, 8.539], [-0.008, 4.99, 10.277], [-3.076, 5.01, 10.316], [0.005, 3.099, 10.332], [-0.025, 8.095, 10.361], [1.552, 5.689, 10.834], [1.536, 7.452, 11.192], [-1.519, 5.593, 11.177], [-1.565, 7.49, 11.274], [-1.481, 3.182, 12.83], [1.341, 3.108, 12.971], [0.2, 5.912, 13.198], [-0.18, 0.669, 13.224], [-1.49, 5.091, 13.314], [1.43, 4.732, 14.214], [-0.218, 2.458, 14.287], [-1.726, 6.41, 15.321], [1.316, 6.479, 15.437], [-0.318, 8.921, 15.566], [-0.293, 5.624, 16.58], [-1.876, 3.137, 16.604], [1.222, 3.113, 16.598], [-0.304, 2.309, 17.877], [-1.862, 4.826, 17.826], [1.244, 4.788, 17.869], [-0.276, 9.017, 19.116], [-1.822, 6.453, 19.083], [1.235, 6.486, 19.036], [-0.299, 5.648, 20.311], [1.249, 3.218, 20.229], [-1.846, 3.221, 20.254], [-0.296, 2.267, 21.342], [1.388, 4.918, 21.476], [-1.973, 4.957, 21.511]]}}], "notes_on_the_results": {"notes": ["in its cell the two crystals have mixed, so the interface isn't abrupt: the barrier there is that of the mixed layer found, and not of the contact's own crystal and face, and the interface energy includes the heat of that reaction, as far as this thin cell and short search let it go", "the search could add or remove atoms at the chemical potentials given, as if from a reservoir, and the interface energy includes what that gained; had the two crystals been their only source, with pure elements left over, the same cells would give 1.30 J/m², or less if those elements reacted in turn"]}, "run_times": ["structure search with the learned potential PET-MAD (101 atoms): 422 s on 16 vCPUs (AMD EPYC).", "r²SCAN relaxation in our DFT code (101 atoms): 281 s on 16 vCPUs (Intel Xeon).", "r²SCAN single point in our DFT code (101 atoms): 390 s on 16 vCPUs (Intel Xeon)."]}